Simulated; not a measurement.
{"material": "amorphous SiO₂/largely crystalline HfO₂ with an oxide layer of 50% Ca and 50% Mg, at 10.9×10¹⁴ cations/cm²", "family": "thinner and thicker dipole layers between amorphous silica and largely crystalline hafnia", "design": {"dopant": "Ca", "codopant": "Mg", "share": 50, "cations": 12}, "added_cations_1e14_per_cm2": {"Ca": 5.44, "Mg": 5.44}, "method": "Learned potentials made this structure. NEP89 quenched the two films, and PET-MAD relaxed them, and then, with every mass set to 25 u, melted the middle of the stack at 5000 K, held it at 3200 K for 4.5 ps, cooled it to 1400 K in 9 ps and then to 100 K, and relaxed it. r²SCAN at 500 eV (PAW, Γ point, dipole correction) then relaxed it for up to 12 steps, towards 0.12 eV/Å. Atoms tagged 0 stayed where the potentials put them, and those tagged 2 moved as one body. The undoped stacks' and crystalline oxides' values were calculated beforehand in the DFT code, with the same PAW files. A threshold shift is the vacuum step of a blank, which is the same stack with a layer of HfO₂, less this stack's. The blank's layer has as many cations as this one. What HSE06 adds to the blank is taken from a blank with eight. No cell was tested for whether bonds still join the silica to the hafnia.", "check_against_measurements": "At this dose the method failed its check. With La, Al and Y, mean shifts from the blank were 0.37 V off, where predicting no shift gives 0.29, though the three came out in the measured order. From the stack with no layer, which wasn't the check's zero, they were 0.20 V off. The measured values were interpolated or scaled from other doses, and the other elements and quantities are unchecked at this one. No measured shift was compared for Ca. Measured with Mg alone, in other stacks: −0.2 V (Ritzenthaler et al., ICICDT 2015) and −0.5 V (Sato et al., VLSI Symposium 2008), both at unknown doses.", "limits": "There is no silicon channel, gate metal or fixed charge, and the layer was put at the interface by hand. The potentials have no explicit long-range electrostatics. PET-MAD's energies favour large dipoles more than r²SCAN's do, so it probably exaggerates differences between layers. The slab's free faces can set its gap. The melt's height is fixed by an assumed volume for each oxide, which the added thickness mostly repeats.", "note": "This is one small glass. Its step scatters from glass to glass by 0.6 to 1.2 V, depending on the layer, so only the mean of many is a prediction. A state's shares are as the DFT code divides it among the atoms, and another division would give other shares.", "zero_of_the_shifts": "The blank only adds HfO₂ to HfO₂, which should shift nothing, yet its vacuum step lies 0.41 ± 0.05 V from that of the stack with no layer, for an unknown cause. So the zero of these shifts is unsure by about that much, and those from the blank were mostly more negative than the measured ones.", "threshold_shift_of_all_cells_V": {"mean": -1.0, "standard_error": 0.08, "cells": 127, "mean_from_the_stack_with_no_layer": -0.579}, "r2SCAN": {"vacuum_step_hafnia_less_silica_eV": 0.299, "slab_gap_eV": 3.868, "highest_filled_state_shares": {"O": 0.95, "Si": 0.0, "Hf": 0.05, "Ca": 0.0, "Mg": 0.0}, "lowest_empty_state_shares": {"O": 0.66, "Si": 0.18, "Hf": 0.01, "Ca": 0.09, "Mg": 0.06}, "threshold_shift_V": -2.013, "largest_force_left_eV_per_angstrom": 0.07, "dopants": {"Ca": {"effective_coordination_number": 5.11, "oxygen_bond_angstrom": 2.361, "share_of_its_oxygens_on_Si": 0.59, "share_of_its_oxygens_on_Hf": 0.52}, "Mg": {"effective_coordination_number": 3.83, "oxygen_bond_angstrom": 1.998, "share_of_its_oxygens_on_Si": 0.41, "share_of_its_oxygens_on_Hf": 0.64}}, "Si_O_Si_bridges": 40, "oxygens_on_one_Si": 16, "O_O_bonds": 0}, "structure_from_the_learned_potentials": {"cell_angstrom": [10.5, 10.5, 29.0], "elements": "O Si Si O O Si Si O O Si O O O O O O Si Si O O O O O Si O O O O O Si O O Si Si Si O O O O O Si O Si O O Si O Si O O O O O O Si Si Si O Si O Si O O O O O Si Si Si O O O O O O O Hf O O Hf Hf O Hf O Hf O O Hf O O O Hf O O Hf O Hf O O Hf O O O O Hf O O O Hf Hf O O O Hf O Hf O Hf O O O Hf O Hf O Hf O O O Hf O O Hf O O Hf O Hf O O O Hf O O O Ca O O O Ca Ca O Mg O O O Mg O O Ca Ca O Mg Mg Ca Mg Mg O", "tags": "011101101001001000001100111100000101100011010011010001100011010011011000122121121211212112122221111211222212211222212111211221121211122122112122111111111111111111111111", "positions_angstrom": [[3.617, 1.126, 7.266], [0.162, 1.596, 11.578], [7.947, 0.674, 11.778], [7.935, 0.782, 10.103], [2.63, 7.328, 5.44], [6.972, 5.805, 11.605], [2.966, 1.583, 11.375], [6.095, 4.151, 5.677], [4.486, 6.975, 16.291], [1.507, 3.139, 6.063], [9.418, 0.23, 5.894], [1.998, 7.977, 10.0], [2.141, 4.634, 5.824], [0.182, 6.115, 5.886], [5.92, 2.633, 9.965], [10.441, 2.784, 5.73], [6.279, 2.517, 5.867], [1.749, 6.162, 6.216], [7.219, 9.412, 6.745], [8.988, 1.961, 7.817], [4.294, 0.751, 11.807], [9.504, 0.68, 12.307], [2.459, 2.173, 5.166], [8.832, 9.543, 6.846], [2.404, 6.028, 12.17], [4.704, 8.683, 10.816], [8.894, 8.007, 10.705], [1.085, 9.804, 14.672], [9.32, 8.074, 6.45], [2.61, 7.685, 8.535], [4.846, 8.746, 6.207], [6.202, 2.205, 7.466], [6.778, 5.261, 6.667], [5.696, 8.05, 16.455], [9.443, 6.507, 6.822], [10.405, 1.447, 9.965], [7.149, 1.785, 12.536], [1.699, 2.822, 7.658], [9.465, 6.393, 8.453], [7.808, 2.2, 5.415], [8.254, 8.372, 12.193], [5.779, 6.218, 10.571], [3.26, 8.761, 5.983], [0.279, 6.21, 10.776], [5.09, 1.649, 5.15], [9.194, 1.832, 6.192], [3.001, 1.5, 9.715], [1.525, 7.113, 11.347], [9.324, 9.931, 8.345], [8.283, 5.482, 10.679], [3.969, 6.852, 8.849], [2.619, 8.9, 7.461], [6.53, 4.688, 8.167], [1.59, 0.88, 11.859], [1.699, 8.559, 13.858], [3.077, 2.262, 8.294], [6.088, 8.315, 7.113], [6.265, 6.781, 6.622], [9.363, 6.546, 10.084], [0.066, 3.057, 12.227], [3.602, 1.123, 5.636], [3.058, 3.073, 11.955], [8.343, 5.433, 6.323], [1.749, 6.509, 7.823], [7.265, 9.699, 11.961], [7.24, 7.123, 12.532], [5.746, 3.326, 8.544], [9.194, 0.912, 9.044], [5.092, 7.479, 9.852], [5.972, 8.356, 8.745], [3.092, 10.142, 5.133], [4.138, 3.494, 8.394], [1.746, 6.559, 17.398], [0.276, 7.934, 21.844], [0.325, 9.686, 23.798], [10.268, 4.344, 17.301], [1.691, 9.684, 22.323], [2.271, 9.212, 17.464], [2.271, 1.357, 18.304], [6.94, 2.677, 22.342], [1.799, 7.923, 19.145], [5.528, 0.932, 21.853], [0.393, 4.399, 19.331], [7.596, 1.018, 17.877], [9.532, 4.428, 23.434], [5.197, 9.625, 16.396], [8.384, 9.681, 23.864], [0.218, 5.635, 15.796], [4.891, 1.827, 18.308], [8.051, 4.427, 22.055], [10.462, 8.394, 18.546], [6.94, 6.178, 22.342], [3.126, 9.682, 23.858], [8.386, 6.181, 23.864], [1.691, 2.683, 22.321], [7.036, 9.537, 20.21], [5.534, 8.103, 19.692], [8.48, 1.861, 15.245], [7.394, 3.753, 17.517], [6.943, 9.679, 22.337], [4.752, 9.921, 19.118], [3.797, 7.191, 19.162], [5.57, 2.677, 23.814], [5.524, 4.427, 21.855], [1.69, 6.184, 22.323], [2.806, 7.934, 22.039], [1.651, 9.708, 20.204], [8.054, 7.929, 22.05], [9.53, 7.93, 23.433], [7.06, 4.5, 19.399], [6.385, 7.784, 17.92], [5.526, 7.923, 21.855], [8.384, 2.677, 23.867], [9.532, 0.931, 23.432], [5.57, 6.176, 23.814], [2.222, 3.004, 16.266], [0.274, 4.432, 21.842], [6.364, 0.842, 19.39], [1.697, 2.809, 20.268], [1.11, 8.321, 12.351], [0.327, 2.683, 23.799], [3.711, 0.148, 17.397], [6.91, 2.665, 20.203], [4.273, 4.431, 23.436], [5.569, 9.68, 23.805], [0.402, 8.714, 16.534], [9.635, 10.164, 16.439], [2.808, 0.932, 22.037], [6.809, 6.401, 20.201], [4.273, 7.93, 23.436], [1.288, 6.114, 20.077], [5.03, 4.548, 18.727], [0.899, 1.05, 19.662], [2.804, 4.436, 22.04], [0.326, 6.181, 23.8], [9.019, 2.477, 17.103], [0.279, 0.937, 21.842], [4.274, 0.93, 23.434], [2.306, 4.06, 18.09], [1.701, 4.426, 14.773], [8.057, 0.93, 22.047], [3.61, 5.698, 17.674], [3.127, 2.682, 23.85], [3.127, 6.184, 23.855], [4.042, 4.333, 16.148], [8.526, 3.443, 13.509], [9.07, 8.56, 13.523], [9.595, 7.238, 16.243], [0.447, 2.141, 16.076], [8.946, 7.453, 19.848], [7.486, 10.279, 15.911], [3.48, 1.537, 15.921], [8.375, 7.087, 14.665], [6.651, 4.626, 12.609], [1.356, 7.291, 14.864], [9.982, 2.252, 18.952], [4.399, 9.441, 12.519], [3.322, 8.525, 13.74], [9.289, 5.288, 14.5], [3.409, 6.207, 14.415], [5.522, 0.273, 9.784], [9.037, 5.112, 19.521], [1.61, 4.237, 12.675], [10.256, 0.733, 14.919], [5.36, 2.972, 12.067], [3.47, 2.911, 19.228], [5.47, 3.334, 17.106], [6.816, 8.001, 15.318]]}, "structure_after_r2SCAN": {"cell_angstrom": [10.5, 10.5, 29.0], "elements": "O Si Si O O Si Si O O Si O O O O O O Si Si O O O O O Si O O O O O Si O O Si Si Si O O O O O Si O Si O O Si O Si O O O O O O Si Si Si O Si O Si O O O O O Si Si Si O O O O O O O Hf O O Hf Hf O Hf O Hf O O Hf O O O Hf O O Hf O Hf O O Hf O O O O Hf O O O Hf Hf O O O Hf O Hf O Hf O O O Hf O Hf O Hf O O O Hf O O Hf O O Hf O Hf O O O Hf O O O Ca O O O Ca Ca O Mg O O O Mg O O Ca Ca O Mg Mg Ca Mg Mg O", "tags": "011101101001001000001100111100000101100011010011010001100011010011011000122121121211212112122221111211222212211222212111211221121211122122112122111111111111111111111111", "positions_angstrom": [[3.617, 1.126, 7.266], [0.257, 1.613, 11.502], [8.01, 0.766, 11.769], [7.988, 0.838, 10.101], [2.63, 7.328, 5.44], [6.944, 5.874, 11.577], [3.062, 1.577, 11.361], [6.095, 4.151, 5.677], [4.666, 7.334, 15.992], [1.507, 3.139, 6.063], [9.418, 0.23, 5.894], [1.981, 8.076, 9.936], [2.141, 4.634, 5.824], [0.182, 6.115, 5.886], [5.946, 2.651, 9.967], [10.441, 2.784, 5.73], [6.279, 2.517, 5.867], [1.749, 6.162, 6.216], [7.219, 9.412, 6.745], [8.988, 1.961, 7.817], [4.418, 0.784, 11.775], [9.578, 0.734, 12.251], [2.459, 2.173, 5.166], [8.832, 9.543, 6.846], [2.484, 6.124, 12.0], [4.761, 8.696, 10.82], [8.766, 8.085, 10.544], [1.335, 10.054, 14.477], [9.32, 8.074, 6.45], [2.61, 7.685, 8.535], [4.846, 8.746, 6.207], [6.202, 2.205, 7.466], [6.778, 5.261, 6.667], [5.834, 8.454, 16.111], [9.443, 6.507, 6.822], [10.5, 1.404, 9.896], [7.251, 1.896, 12.529], [1.699, 2.822, 7.658], [9.465, 6.393, 8.453], [7.808, 2.2, 5.415], [8.219, 8.435, 12.069], [5.756, 6.178, 10.509], [3.26, 8.761, 5.983], [0.25, 6.372, 10.796], [5.09, 1.649, 5.15], [9.194, 1.832, 6.192], [3.055, 1.473, 9.698], [1.556, 7.238, 11.295], [9.324, 9.931, 8.345], [8.297, 5.538, 10.714], [3.969, 6.852, 8.849], [2.619, 8.9, 7.461], [6.53, 4.688, 8.167], [1.672, 0.904, 11.84], [1.94, 8.784, 13.697], [3.077, 2.262, 8.294], [6.088, 8.315, 7.113], [6.265, 6.781, 6.622], [9.341, 6.616, 10.066], [0.176, 3.103, 12.087], [3.602, 1.123, 5.636], [3.143, 3.092, 11.876], [8.343, 5.433, 6.323], [1.749, 6.509, 7.823], [7.249, 9.814, 11.968], [7.12, 7.267, 12.4], [5.746, 3.326, 8.544], [9.231, 0.914, 9.034], [5.089, 7.485, 9.852], [5.972, 8.356, 8.745], [3.092, 10.142, 5.133], [4.138, 3.494, 8.394], [1.923, 6.945, 17.205], [0.532, 8.377, 21.517], [0.58, 10.128, 23.472], [10.556, 4.638, 17.062], [1.946, 10.127, 21.997], [2.51, 9.586, 17.197], [2.442, 1.817, 17.91], [7.195, 3.12, 22.016], [2.073, 8.372, 18.914], [5.784, 1.375, 21.527], [0.677, 4.867, 19.091], [7.781, 1.434, 17.588], [9.787, 4.871, 23.108], [5.322, 10.019, 16.021], [8.639, 10.124, 23.537], [0.4, 5.899, 15.536], [5.086, 2.262, 18.03], [8.306, 4.87, 21.729], [10.728, 8.847, 18.322], [7.195, 6.621, 22.015], [3.382, 10.125, 23.531], [8.641, 6.624, 23.537], [1.946, 3.126, 21.994], [7.282, 9.971, 19.881], [5.789, 8.532, 19.364], [8.681, 2.176, 15.026], [7.635, 4.198, 17.214], [7.198, 10.122, 22.011], [4.988, 10.345, 18.791], [4.052, 7.623, 18.866], [5.825, 3.12, 23.488], [5.78, 4.87, 21.529], [1.945, 6.627, 21.997], [3.061, 8.377, 21.713], [1.957, 10.175, 19.896], [8.31, 8.372, 21.724], [9.785, 8.373, 23.107], [7.32, 4.942, 19.092], [6.591, 8.261, 17.555], [5.781, 8.366, 21.528], [8.64, 3.12, 23.541], [9.787, 1.374, 23.106], [5.826, 6.618, 23.488], [2.413, 3.296, 16.104], [0.53, 4.875, 21.516], [6.569, 1.282, 19.108], [1.926, 3.226, 19.946], [1.25, 8.489, 12.256], [0.582, 3.126, 23.473], [3.908, 0.544, 17.111], [7.157, 3.107, 19.881], [4.528, 4.874, 23.109], [5.825, 10.122, 23.478], [0.614, 8.966, 16.308], [9.775, 10.346, 16.103], [3.064, 1.374, 21.711], [7.054, 6.851, 19.856], [4.528, 8.373, 23.109], [1.587, 6.539, 19.817], [5.278, 4.983, 18.439], [1.128, 1.474, 19.35], [3.06, 4.879, 21.713], [0.581, 6.624, 23.474], [9.236, 2.879, 16.845], [0.534, 1.38, 21.515], [4.53, 1.373, 23.108], [2.555, 4.49, 17.87], [1.858, 4.673, 14.546], [8.312, 1.373, 21.721], [3.813, 6.115, 17.421], [3.383, 3.125, 23.524], [3.383, 6.627, 23.528], [4.216, 4.712, 15.887], [8.667, 3.67, 13.318], [9.21, 8.548, 13.26], [9.781, 7.472, 16.108], [0.642, 2.434, 15.816], [9.152, 7.921, 19.506], [7.656, 10.674, 15.695], [3.703, 1.911, 15.602], [8.509, 7.324, 14.615], [6.639, 4.733, 12.625], [1.543, 7.529, 14.694], [10.144, 2.55, 18.672], [4.873, 9.506, 12.558], [3.545, 8.665, 13.567], [9.407, 5.514, 14.333], [3.6, 6.351, 14.176], [5.532, 0.293, 9.762], [9.303, 5.559, 19.198], [1.727, 4.321, 12.532], [10.48, 0.995, 14.714], [5.41, 3.009, 12.112], [3.768, 3.411, 19.0], [5.696, 3.766, 16.828], [6.936, 8.399, 14.952]]}, "run_times": ["melt and quench of 2 cells with the learned potential PET-MAD, 64 runs (168 atoms): 3,122 to 6,261 s each on 4 vCPUs (AMD EPYC, Intel Xeon).", "r²SCAN relaxation, 127 runs (168 atoms): 114 to 1,164 s each on 16 vCPUs (AMD EPYC, Intel Xeon).", "HSE06 single point, 4 runs (168 atoms): 612 to 856 s each on 16 vCPUs (AMD EPYC, Intel Xeon)."]}